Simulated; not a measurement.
{"series": "addition to dangling bonds, as the cover of the other sites changes (reaction: C₂H₄(g) → C₂H₄*; crystal: Si; face: (001)-2×1 with rebonded SB steps; at the two atoms of the upper terrace's last dimer (bare Si and bare Si))", "what_changes": "the cover of the other sites", "about": "These values are gathered from the members' own records, and the series may have further members that aren't given here. A pair of members is compared in the methods that have both. The methods disagree on it if two put it in opposite orders, each by more than any stated margin, and it's otherwise too close to tell if one is within that margin. Signs are counted likewise. A percentage is null where the mean size is within the margin. Agreement between methods doesn't show that they're right.", "quantities": [{"quantity": "the adsorption energy, in eV", "methods_and_checks": [{"for": ["H"], "about": "Plane-wave PAW DFT on slabs in the DFT code, with no zero-point terms. A learned potential proposed the structures, r²SCAN+rVV10 converged them, and any other method is a single point on those. This sort of step missed our check against measurements. Against the measured activation energy of acetylene's sticking on Si(001), with zero-point terms added and the lowest of our mechanisms, r²SCAN+rVV10 was 0.50 eV too low (311% of its size). On the same structures the error was 0.48 eV (302%) in HSE06-D3(BJ), 0.41 eV (255%) in rev-vdW-DF2, 0.01 eV (6%) in RPBE. An apparent activation energy of sticking is only a rough measure of the saddle's energy from the gas. RPBE has no dispersion term, so can put a state that dispersion binds, as it does a large adsorbed molecule, far too high. The methods' agreement is therefore also counted without it. A value “on a cluster” is a hybrid's on the slab, corrected to the named method on a cluster that is cut from it, and so isn't independent of that hybrid's."}, {"for": ["none"], "about": "Plane-wave PAW DFT on slabs in the DFT code, with no zero-point terms. A learned potential proposed the structures, r²SCAN+rVV10 converged them, and any other method is a single point on those. This sort of step missed our check against measurements. Against the measured activation energy of acetylene's sticking on Si(001), with zero-point terms added and the lowest of our mechanisms, r²SCAN+rVV10 was 0.50 eV too low (311% of its size). On the same structures the error was 0.48 eV (302%) in HSE06-D3(BJ), 0.41 eV (255%) in rev-vdW-DF2, 0.01 eV (6%) in RPBE. An apparent activation energy of sticking is only a rough measure of the saddle's energy from the gas. RPBE has no dispersion term, so can put a state that dispersion binds, as it does a large adsorbed molecule, far too high. The methods' agreement is therefore also counted without it."}], "members": [{"member": "H", "r²SCAN+rVV10": -0.5, "CCSD(T) on a cluster": -0.26, "HSE06-D3(BJ)": -0.52, "rev-vdW-DF2": -0.47, "RPBE": -0.04, "ωB97M-V on a cluster": -0.5}, {"member": "none", "note": "Its own record lists a doubt.", "r²SCAN+rVV10": -0.63, "HSE06-D3(BJ)": -0.7, "rev-vdW-DF2": -0.56, "RPBE": -0.13}], "agreement": {"margin": 0.03, "all methods but CCSD(T) on a cluster and RPBE and ωB97M-V on a cluster": {"on_each_member's_sign": {"agree": 2, "disagree": 0}, "on_each_pair's_order": {"agree": 1, "disagree": 0}}, "all methods": {"on_each_member's_sign": {"agree": 2, "disagree": 0}, "on_each_pair's_order": {"agree": 1, "disagree": 0}}, "HSE06-D3(BJ) against r²SCAN+rVV10": {"on_each_member's_sign": {"agree": 2, "disagree": 0}, "on_each_pair's_order": {"agree": 1, "disagree": 0}, "mean_difference": -0.045, "mean_absolute_difference_as_percent_of_the_mean_size": 8.0, "mean_absolute_difference_in_changes_between_members_as_percent_of_their_mean_size": 38.5}, "rev-vdW-DF2 against r²SCAN+rVV10": {"on_each_member's_sign": {"agree": 2, "disagree": 0}, "on_each_pair's_order": {"agree": 1, "disagree": 0}, "mean_difference": 0.05, "mean_absolute_difference_as_percent_of_the_mean_size": 8.8, "mean_absolute_difference_in_changes_between_members_as_percent_of_their_mean_size": 30.8}, "RPBE against r²SCAN+rVV10": {"on_each_member's_sign": {"agree": 2, "disagree": 0}, "on_each_pair's_order": {"agree": 1, "disagree": 0}, "mean_difference": 0.48, "mean_absolute_difference_as_percent_of_the_mean_size": 85.0, "mean_absolute_difference_in_changes_between_members_as_percent_of_their_mean_size": 30.8}}}, {"quantity": "the reaction energy, in eV", "methods_and_checks": [{"for": ["H"], "about": "Plane-wave PAW DFT on slabs in the DFT code, with no zero-point terms. A learned potential proposed the structures, r²SCAN+rVV10 converged them, and any other method is a single point on those. This sort of step missed our check against measurements. Against the measured activation energy of acetylene's sticking on Si(001), with zero-point terms added and the lowest of our mechanisms, r²SCAN+rVV10 was 0.50 eV too low (311% of its size). On the same structures the error was 0.48 eV (302%) in HSE06-D3(BJ), 0.41 eV (255%) in rev-vdW-DF2, 0.01 eV (6%) in RPBE. An apparent activation energy of sticking is only a rough measure of the saddle's energy from the gas. RPBE has no dispersion term, so can put a state that dispersion binds, as it does a large adsorbed molecule, far too high. The methods' agreement is therefore also counted without it. A value “on a cluster” is a hybrid's on the slab, corrected to the named method on a cluster that is cut from it, and so isn't independent of that hybrid's."}, {"for": ["none"], "about": "Plane-wave PAW DFT on slabs in the DFT code, with no zero-point terms. A learned potential proposed the structures, r²SCAN+rVV10 converged them, and any other method is a single point on those. This sort of step missed our check against measurements. Against the measured activation energy of acetylene's sticking on Si(001), with zero-point terms added and the lowest of our mechanisms, r²SCAN+rVV10 was 0.50 eV too low (311% of its size). On the same structures the error was 0.48 eV (302%) in HSE06-D3(BJ), 0.41 eV (255%) in rev-vdW-DF2, 0.01 eV (6%) in RPBE. An apparent activation energy of sticking is only a rough measure of the saddle's energy from the gas. RPBE has no dispersion term, so can put a state that dispersion binds, as it does a large adsorbed molecule, far too high. The methods' agreement is therefore also counted without it."}], "members": [{"member": "H", "r²SCAN+rVV10": -2.37, "CCSD(T) on a cluster": -2.18, "HSE06-D3(BJ)": -2.42, "rev-vdW-DF2": -2.15, "RPBE": -1.76, "ωB97M-V on a cluster": -2.44}, {"member": "none", "note": "Its own record lists a doubt.", "r²SCAN+rVV10": -2.29, "HSE06-D3(BJ)": -2.36, "rev-vdW-DF2": -2.04, "RPBE": -1.64}], "agreement": {"margin": 0.03, "all methods but CCSD(T) on a cluster and RPBE and ωB97M-V on a cluster": {"on_each_member's_sign": {"agree": 2, "disagree": 0}, "on_each_pair's_order": {"agree": 1, "disagree": 0}}, "all methods": {"on_each_member's_sign": {"agree": 2, "disagree": 0}, "on_each_pair's_order": {"agree": 1, "disagree": 0}}, "HSE06-D3(BJ) against r²SCAN+rVV10": {"on_each_member's_sign": {"agree": 2, "disagree": 0}, "on_each_pair's_order": {"agree": 1, "disagree": 0}, "mean_difference": -0.06, "mean_absolute_difference_as_percent_of_the_mean_size": 2.6, "mean_absolute_difference_in_changes_between_members_as_percent_of_their_mean_size": 25.0}, "rev-vdW-DF2 against r²SCAN+rVV10": {"on_each_member's_sign": {"agree": 2, "disagree": 0}, "on_each_pair's_order": {"agree": 1, "disagree": 0}, "mean_difference": 0.235, "mean_absolute_difference_as_percent_of_the_mean_size": 10.1, "mean_absolute_difference_in_changes_between_members_as_percent_of_their_mean_size": 37.5}, "RPBE against r²SCAN+rVV10": {"on_each_member's_sign": {"agree": 2, "disagree": 0}, "on_each_pair's_order": {"agree": 1, "disagree": 0}, "mean_difference": 0.63, "mean_absolute_difference_as_percent_of_the_mean_size": 27.0, "mean_absolute_difference_in_changes_between_members_as_percent_of_their_mean_size": 50.0}}}]}